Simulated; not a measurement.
{"formula": "NiAuGa2Te4", "space_group": "I-4", "property": "band gap", "method": {"name": "HSE06, without phonons or spin–orbit coupling", "program": "dft", "known_error": "In our tests on 44 magnetic insulators of 3d metals, HSE06 missed the measured gap, mostly an edge of absorption, by 0.7 eV on average, and was usually too wide."}, "notes": ["Whether the gap is direct is judged in the zone of the magnetic cell, which is twice as large as the crystal's primitive cell and folds its bands.", "Spin–orbit coupling, which is left out, may narrow this gap.", "In our tests on 257 tellurides, it took 0.2 eV off the gap in the median, and up to 0.6.", "HSE06 can open a false gap in a magnetic chalcogenide, pnictide or intermetallic compound of V, Cr, Fe, Co or Ni that is really a metal, or make a real gap far too wide: in one of our tests three times the measured one.", "HSE06 with spin–orbit coupling isn't set up here for magnets.", "The remaining notes are on the crystal's structure and ground state.", "r²SCAN+rVV10 can give a metal moments that are too large, or that the real one lacks, and can choose the wrong order."], "structure": {"cell": {"a": 6.142, "c": 11.793}, "sites": [["Ni", "2a", 0, 0, 0], ["Au", "2c", 0, 0.5, 0.25], ["Ga", "2b", 0, 0, 0.5], ["Ga", "2d", 0, 0.5, 0.75], ["Te", "8g", 0.2355, 0.2443, 0.8824]], "relaxed_in": "r²SCAN+rVV10", "starting_structure": "a calculated one from the Open Quantum Materials Database"}, "values": {"band_gap_eV": 0.79, "gap_type": "direct", "least_direct_gap_eV": 0.79, "band_gap_with_spin_orbit_eV": null, "sizes_of_the_largest_moments_within_atomic_spheres_μB": {"Ni": 0.9}}, "ground_state": {"method": "r²SCAN+rVV10", "program": "dft", "energy_above_hull_meV_per_atom": 90, "band_gap_eV": 0.0, "band_gap_with_spin_orbit_eV": 0.0, "magnetic_order": "antiferromagnetic"}, "notes_on_the_results": {"notes": ["The structure was relaxed as a metal's, since r²SCAN+rVV10 leaves it no gap."]}, "run_times": {"this_property": ["HSE06 single point with band energies, 3 runs (16 atoms, 45 k-points, spin-polarised): from 2.0 min to 3.8 min (both of those: bands at 10 k-points) on 32 vCPUs, summing to 8.4 min.", "PBEsol+U single point, 2 runs (16 atoms, 8 k-points, spin-polarised): 30 to 34 s each on 4 vCPUs (Intel Xeon).", "PBEsol+U search for the lowest filling of the orbitals (16 atoms, 8 k-points, spin-polarised, light settings): 5.5 min on 4 vCPUs (Intel Xeon).", "Together these used 4.9 vCPU-hours."]}}